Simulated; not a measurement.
{"formula": "NaTiSnCl6", "space_group": "C2/c", "property": "orbital make-up of the electronic states", "method": {"name": "r²SCAN+U+rVV10 (U = 1.4 eV on Ti), with Löwdin's projections of the states", "program": "our DFT code", "known_error": "In our tests on eleven compounds of Cr to Ni, VASP's U, which acts on other orbitals than our DFT code's, gave the d states 1 to 9 points more of the valence edge, in one made the lowest empty state another band's, and moved the d states' centre up by up to 0.4 eV and the anion's p down by up to 0.6 in the five where those were compared, while another choice of orbitals often changes a share by 10 to 60% of itself."}, "notes": ["Our DFT code projects the states on free atoms' orbitals, made orthogonal by Löwdin's method, and our own script averages over energy, so counts and shares are approximate.", "A shell's centre is the mean energy of the middle 80% of its filled states, over all its element's atoms, and its marks are the means around their 10% and 90% points. Its count includes its share of the bonds, so a formally empty shell has one too.", "Energies are from the valence-band top, and states are counted down to −17 eV. A shell may have gaps between its marks, so its centre is a mean and needn't be a level. Weight in a distant band can pull a mark far out, and the centre too.", "The U lowers the filled states of the shell that it acts on and raises the empty ones, so these figures depend on its size.", "The shares of the highest filled and the lowest empty state are means over any states that are degenerate with them. Those within 0.3 eV can differ, since a flatter band nearby can outweigh that state.", "The rest of the states lies in shells that aren't named, such as most elements' outer s, or in no orbital, as between the atoms. Most metals' empty p shells aren't projected on, so their neighbours' counts and shares take in part of that weight.", "These states are calculated without spin–orbit coupling, which would split Sn 5p.", "The remaining notes are on the crystal's structure and ground state.", "The crystal's structure is within 0.1 Å of space group P-31c.", "In our tests on five chlorides and bromides, the gap in r²SCAN with a U was up to 1.5 eV too narrow.", "r²SCAN+U+rVV10 can choose the wrong magnetic order, or give one to a crystal that really has none.", "A U can give moments to a compound with one d electron that really has none, as it does the metal SrVO₃, and VO₂, whose ions really pair.", "With a U, an order of the d orbitals can distort a crystal far more than it really does."], "caution": "The crystal's structure or ground state is in some doubt; see the notes after the results.", "values": {"filled_shells": {"Ti 3d": {"electrons_per_atom": 2.4, "centre_eV": -2.51, "lower_mark_eV": null, "upper_mark_eV": 0.0}, "Sn 5s": {"electrons_per_atom": 1.9, "centre_eV": -5.0, "lower_mark_eV": -7.6, "upper_mark_eV": -0.8}, "Sn 5p": {"electrons_per_atom": 1.2, "centre_eV": null, "lower_mark_eV": null, "upper_mark_eV": -2.7}, "Cl 3p": {"electrons_per_atom": 5.5, "centre_eV": -3.04, "lower_mark_eV": -4.5, "upper_mark_eV": -1.8}}, "shares_within_0.3_eV_of_the_valence_band_top_percent": {"Ti 3d": 69, "Cl 3p": 25, "Sn 5s": 3, "Sn 5p": 2, "the rest": 2}, "shares_within_0.3_eV_of_the_conduction_band_bottom_percent": {"Ti 3d": 85, "Cl 3p": 10, "Sn 5p": 3, "the rest": 2}, "shares_of_the_highest_filled_state_percent": {"Ti 3d": 69, "Cl 3p": 26, "Sn 5s": 3, "Sn 5p": 1, "the rest": 1}, "shares_of_the_lowest_empty_state_percent": {"Ti 3d": 83, "Sn 5p": 8, "Cl 3p": 6, "Sn 5s": 1, "the rest": 3}}, "structure": {"cell": {"a": 6.699, "b": 11.525, "c": 11.831, "beta": 90.05}, "sites": [["Na", "4e", 0, 0.3333, 0.25], ["Ti", "4e", 0, 0.6666, 0.25], ["Sn", "4a", 0, 0, 0], ["Cl", "8f", 0.1439, 0.4833, 0.8704], ["Cl", "8f", 0.1544, 0.1866, 0.8695], ["Cl", "8f", 0.2002, 0.1696, 0.3695]], "relaxed_in": "r²SCAN+U+rVV10 (U = 1.4 eV on Ti)", "starting_structure": "a calculated one from the Alexandria database"}, "ground_state": {"method": "r²SCAN+U+rVV10", "program": "our DFT code", "energy_above_hull_meV_per_atom": 36, "magnetic_order": "antiferromagnetic", "kind_of_order_is_decided_in_this_method": false}, "notes_on_the_results": {"notes": ["Part of Sn 5p lies far down, among the s bands, which pull its lower mark down to −15.3 eV, and can pull its centre too, which comes out at −5.69 eV, so neither is given as a value.", "Part of Ti 3d lies far down, among the s bands, which pull its lower mark down to −7.3 eV, so that isn't given as a value.", "The remaining notes are on the crystal's structure and ground state.", "The crystal's relaxation began in space group P-31c with 18 atoms in the primitive cell, and didn't keep that symmetry.", "The magnetic order is undecided, since the lowest states are too close to rank with confidence.", "The gap depends on the order: in r²SCAN+U+rVV10 and on the same k-points, another state, with a net moment of 1.0 μB per formula unit, has a gap that is 0.28 eV narrower.", "The electrons with a U may settle in several states, and this is the lowest that a search found in this cell."]}, "run_times": {"this_property": ["Our DFT code, r²SCAN+U+rVV10 single point with density of states (18 atoms, 75 k-points, 500-point k-mesh for the density of states, spin-polarised): 5.2 min on 16 vCPUs (Intel Xeon)."]}}